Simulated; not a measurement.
{"formula": "ScNi2Ge3", "space_group": "I4/mmm", "property": "relaxed structure and formation energy", "method": {"name": "r²SCAN", "program": "dft", "known_error": "On alloys and other crystals with few anions or none in our tests, it missed measured formation enthalpies by 0.05 eV per atom and volumes by 1.5% on average. Its competing phases and elements may have used any of our builds. Put on one zero, their energies agreed within 0.13 meV per atom in nine of ten, but about one magnetic run in fifty ended in another state."}, "notes": ["A learned potential took the relaxation's first steps, and DFT finished it. No distortion of lower symmetry was looked for, except any that an order of spins or orbitals brings, so the crystal may be unstable against one.", "The hull is built from a list of measured and predicted phases of these elements, in the same method. Most of those were relaxed by a learned potential and then loosely by DFT, which in a few left the potential's cell as it was.", "In our tests the cohesive energies of 22 transition metals missed by 0.4 eV per atom on average, and a compound carries its elements' errors in proportion.", "The states at the Fermi level are averaged over about 0.1 eV.", "A label such as Ni1 counts that element's sites, in the structure's order.", "The formation energy is relative to hcp Sc (ferromagnetic in r²SCAN, unlike the real metal; the moments lower that metal by about 40 meV per Sc atom), ferromagnetic fcc Ni and diamond Ge.", "Our list of phases has no other structure of this formula, so none was compared."], "structure": {"cell": {"a": 3.941, "c": 23.91}, "sites": [["Sc", "4e", 0, 0, 0.1542], ["Ni", "4d", 0, 0.5, 0.25], ["Ni", "4e", 0, 0, 0.3995], ["Ge", "4e", 0, 0, 0.3044], ["Ge", "8g", 0, 0.5, 0.0521]], "relaxed_in": "r²SCAN", "before_relaxation": {"source": "a calculated one, made by putting other elements into a structure from the Materials Project or the Crystallography Open Database and relaxing it with the learned potential PET-OMat", "space_group": "I4/mmm", "cell": {"a": 3.967, "c": 24.143}, "sites": [["Sc", "4e", 0, 0, 0.1522], ["Ni", "4d", 0, 0.5, 0.25], ["Ni", "4e", 0, 0, 0.3984], ["Ge", "4e", 0, 0, 0.3041], ["Ge", "8g", 0, 0.5, 0.052]]}}, "values": {"formation_energy_eV_per_atom": -0.495, "energy_above_hull_meV_per_atom": 31, "cohesive_energy_eV_per_atom": 4.66, "band_gap_eV": 0.0, "states_at_fermi_level_per_eV_per_atom": 0.48, "unenhanced_sommerfeld_coefficient_mJ_per_K2_per_mol_of_atoms": 1.12, "density_g_per_cm3": 6.8, "volume_Å3_per_atom": 15.47, "magnetic_order": "none", "dimensions_of_bonding": 3, "is_polar": false, "nearest_neighbours_Å": {"Ni–Ge": 2.27, "Sc–Ge": 2.96}, "neighbours": {"Sc": "8 Ge (4 at 2.96 and 4 at 3.14 Å) and 8 Ni (4 at 3.02 and 4 at 3.07 Å)", "Ni1": "4 Ge at 2.36 Å, 4 Ni at 2.79 Å and 4 Sc at 3.02 Å [distorted cuboctahedron]", "Ni2": "5 Ge (1 at 2.27 and 4 at 2.28 Å) and 4 Sc at 3.07 Å", "Ge1": "5 Ni (1 at 2.27 and 4 at 2.36 Å) and 4 Sc at 2.96 Å", "Ge2": "2 Ni at 2.28 Å, 5 Ge (1 at 2.49 and 4 at 2.79 Å) and 2 Sc at 3.14 Å"}, "shortest_distances_of_other_pairs_Å": {"Sc–Sc": 3.94}, "lowest_mixture_of_other_formulas": [{"formula": "Sc3Ni4Ge4", "space_group": "Immm", "share_of_atoms": 0.611, "formation_energy_eV_per_atom": -0.764, "structure_is_from": "the Materials Project"}, {"formula": "NiGe", "space_group": "Pnma", "share_of_atoms": 0.222, "formation_energy_eV_per_atom": -0.263, "structure_is_from": "the Materials Project"}, {"formula": "Ge", "share_of_atoms": 0.167}], "energy_above_that_mixture_meV_per_atom": 31}, "notes_on_the_results": {"notes": ["The relaxed crystal is itself among the listed phases, one built by analogy.", "No lower state came from starting with parallel or opposed spins. The first, coarse run had moments, which died in the relaxation."]}, "run_times": {"relaxation_and_ground_state": ["r²SCAN single point, 11 runs: from 6 s (12 atoms, 200 k-points, light settings) to 2.3 min (24 atoms, 100 k-points, spin-polarised, light settings) on 4 vCPUs, summing to 6.2 min.", "r²SCAN relaxation, 3 runs (12 atoms): from 33 s (200 k-points, spin-polarised, 5 steps) to 3.1 min (675 k-points, 5 steps) on 4 vCPUs (Intel Xeon), summing to 4.5 min.", "r²SCAN single point with band energies (12 atoms, 256 k-points, bands at 119 k-points): 3 s on one H100 GPU.", "Together these used 43 vCPU-minutes and 3 s of an H100."]}}